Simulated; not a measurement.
{"material": "amorphous SiO₂/largely crystalline HfO₂ with an oxide layer of 50% Hg and 50% Sc", "family": "dipole layers between amorphous silica and largely crystalline hafnia", "design": {"dopant": "Sc", "codopant": "Hg", "share": 50}, "added_cations_1e14_per_cm2": {"Hg": 3.63, "Sc": 3.63}, "method": "Learned potentials made this structure. NEP89 quenched the two films, and PET-MAD relaxed them, and then, with every mass set to 25 u, melted the middle of the stack at 5000 K, held it at 3200 K for 4.5 ps, cooled it to 1400 K in 9 ps and then to 100 K, and relaxed it. r²SCAN at 500 eV (PAW, Γ point, dipole correction) then relaxed it for up to 12 steps, towards 0.12 eV/Å. Atoms tagged 0 stayed where the potentials put them, and those tagged 2 moved as one body. The undoped stacks' and crystalline oxides' values were calculated beforehand in the DFT code, with the same PAW files. A threshold shift is the vacuum step of a blank, which is the same stack with a layer of HfO₂, less this stack's.", "check_against_measurements": "This method missed its check: for six elements, differences between mean shifts were 0.32 V off, where 0.25 was allowed and predicting no change gives 0.44. That supports a large change's direction, and not its size. The other quantities are unchecked. No measured shift was compared for Hg. Measured with Sc alone, in other stacks: −0.05 V for a whole film of its oxide, with fixed charge taken out (Adachi et al., ECS Transactions 11(4), 157, 2007).", "limits": "There is no silicon channel, gate metal or fixed charge, and the layer was put at the interface by hand. The potentials have no explicit long-range electrostatics. PET-MAD's energies favour large dipoles more than r²SCAN's do, so it probably exaggerates differences between layers. The slab's free faces can set its gap. The melt's height is fixed by an assumed volume for each oxide, which the added thickness mostly repeats.", "note": "This is one small glass. Its step scatters from glass to glass by 0.6 to 1.2 V, depending on the layer, so only the mean of many is a prediction. A state's shares are as the DFT code divides it among the atoms, and another division would give other shares.", "zero_of_the_shifts": "The blank only adds HfO₂ to HfO₂, which should shift nothing, yet its vacuum step lies 0.26 ± 0.05 V from that of the stack with no layer, for an unknown cause. So the zero of these shifts is unsure by about that much, and those from the blank were mostly more negative than the measured ones.", "r2SCAN": {"vacuum_step_hafnia_less_silica_eV": -0.707, "slab_gap_eV": 2.997, "highest_filled_state_shares": {"O": 0.96, "Si": 0.0, "Hf": 0.04, "Hg": 0.0, "Sc": 0.0}, "lowest_empty_state_shares": {"O": 0.49, "Si": 0.02, "Hf": 0.04, "Hg": 0.39, "Sc": 0.07}, "threshold_shift_V": -0.864, "largest_force_left_eV_per_angstrom": 0.194, "dopants": {"Hg": {"effective_coordination_number": 2.03, "oxygen_bond_angstrom": 2.016, "share_of_its_oxygens_on_Si": 0.43, "share_of_its_oxygens_on_Hf": 0.29}, "Sc": {"effective_coordination_number": 4.71, "oxygen_bond_angstrom": 2.06, "share_of_its_oxygens_on_Si": 0.53, "share_of_its_oxygens_on_Hf": 0.33}}, "Si_O_Si_bridges": 40, "oxygens_on_one_Si": 16, "O_O_bonds": 0}, "structure_from_the_learned_potentials": {"cell_angstrom": [10.5, 10.5, 29.0], "elements": "O Si Si O O Si Si O O Si O O O O O O Si Si O O O O O Si O O O O O Si O O Si Si Si O O O O O Si O Si O O Si O Si O O O O O O Si Si Si O Si O Si O O O O O Si Si Si O O O O O O O Hf O O Hf Hf O Hf O Hf O O Hf O O O Hf O O Hf O Hf O O Hf O O O O Hf O O O Hf Hf O O O Hf O Hf O Hf O O O Hf O Hf O Hf O O O Hf O O Hf O O Hf O Hf O O O Hf O O Hg O O Sc Hg Sc O O O Hg Sc O O Hg Sc O O O", "tags": "011101101001001000001100111100000101100011010011010001100011010011011000122121121211212112122221111211222212211222212111211221121211122122112122111111111111111111", "positions_angstrom": [[3.617, 1.126, 7.468], [3.526, 2.045, 11.495], [7.982, 10.453, 11.954], [7.988, 0.5, 10.404], [2.63, 7.328, 5.641], [5.16, 7.363, 10.085], [5.872, 0.605, 16.621], [6.095, 4.151, 5.878], [6.825, 4.113, 12.53], [1.507, 3.139, 6.264], [9.418, 0.23, 6.095], [2.265, 8.239, 10.254], [2.141, 4.634, 6.025], [0.182, 6.115, 6.087], [6.215, 3.175, 10.262], [10.441, 2.784, 5.932], [6.279, 2.517, 6.069], [1.749, 6.162, 6.417], [7.219, 9.412, 6.947], [8.988, 1.961, 8.018], [1.006, 10.068, 11.825], [8.773, 1.062, 12.86], [2.459, 2.173, 5.367], [8.832, 9.543, 7.048], [4.256, 3.522, 11.75], [4.504, 0.761, 11.283], [10.353, 8.142, 10.148], [4.046, 9.956, 13.469], [9.32, 8.074, 6.652], [2.61, 7.685, 8.737], [4.846, 8.746, 6.408], [6.202, 2.205, 7.668], [6.778, 5.261, 6.869], [9.251, 7.562, 12.568], [9.443, 6.507, 7.023], [10.33, 1.53, 10.222], [4.58, 0.328, 17.61], [1.699, 2.822, 7.859], [9.465, 6.393, 8.655], [7.808, 2.2, 5.617], [0.334, 1.122, 16.344], [4.91, 8.472, 11.283], [3.26, 8.761, 6.185], [6.792, 9.71, 19.753], [5.09, 1.649, 5.352], [9.194, 1.832, 6.393], [2.712, 2.001, 10.055], [0.981, 8.608, 11.215], [9.324, 9.931, 8.546], [8.774, 6.556, 11.349], [3.969, 6.852, 9.051], [2.619, 8.9, 7.662], [6.53, 4.688, 8.369], [1.299, 0.65, 17.636], [5.702, 4.279, 11.385], [3.077, 2.262, 8.495], [6.088, 8.315, 7.314], [6.265, 6.781, 6.824], [9.907, 6.581, 10.161], [2.485, 1.82, 12.737], [3.602, 1.123, 5.837], [1.696, 5.855, 14.967], [8.343, 5.433, 6.524], [1.749, 6.509, 8.025], [0.441, 7.637, 12.524], [8.814, 6.917, 13.98], [5.746, 3.326, 8.746], [9.151, 0.874, 9.299], [4.932, 9.92, 12.131], [5.972, 8.356, 8.947], [3.092, 10.142, 5.334], [4.138, 3.494, 8.595], [9.321, 0.656, 16.828], [0.311, 7.918, 21.642], [0.36, 9.669, 23.597], [5.39, 5.046, 14.834], [1.726, 9.668, 22.122], [1.476, 7.932, 18.0], [6.68, 2.662, 20.096], [6.974, 2.661, 22.14], [0.099, 7.975, 19.473], [5.563, 0.916, 21.652], [8.49, 2.673, 17.2], [4.271, 2.62, 19.217], [9.566, 4.412, 23.232], [1.508, 6.278, 20.052], [8.418, 9.665, 23.662], [0.003, 4.282, 19.474], [3.94, 7.868, 17.987], [8.086, 4.411, 21.854], [9.5, 2.433, 19.091], [6.974, 6.162, 22.14], [3.161, 9.666, 23.656], [8.42, 6.165, 23.662], [1.725, 2.667, 22.119], [6.695, 7.767, 18.051], [5.313, 7.912, 19.509], [3.535, 4.907, 17.057], [0.525, 5.464, 10.564], [6.978, 9.663, 22.136], [1.546, 9.703, 19.914], [4.221, 9.705, 19.754], [5.604, 2.661, 23.613], [5.559, 4.41, 21.654], [1.724, 6.168, 22.122], [2.84, 7.918, 21.838], [9.496, 6.159, 19.774], [8.089, 7.913, 21.849], [9.564, 7.914, 23.232], [5.396, 4.205, 19.546], [6.768, 6.061, 20.003], [5.56, 7.907, 21.653], [8.419, 2.661, 23.666], [9.566, 0.914, 23.231], [5.605, 6.159, 23.613], [2.874, 9.601, 18.144], [0.309, 4.416, 21.641], [5.427, 1.016, 19.517], [7.896, 3.091, 15.361], [9.161, 7.827, 17.898], [0.362, 2.667, 23.598], [4.926, 3.737, 16.13], [6.25, 4.305, 17.69], [4.307, 4.415, 23.234], [5.604, 9.663, 23.603], [2.705, 6.236, 18.418], [4.264, 5.99, 19.658], [2.843, 0.915, 21.836], [8.97, 4.535, 17.843], [4.308, 7.914, 23.234], [9.525, 9.84, 19.386], [6.795, 9.838, 16.338], [0.32, 0.962, 19.533], [2.839, 4.42, 21.838], [0.36, 6.165, 23.599], [7.954, 9.476, 18.017], [0.314, 0.921, 21.64], [4.309, 0.914, 23.233], [6.489, 10.236, 12.485], [1.34, 2.698, 20.029], [8.091, 0.914, 21.846], [8.003, 6.184, 18.431], [3.162, 2.666, 23.649], [3.162, 6.168, 23.653], [2.266, 7.829, 15.239], [10.104, 3.266, 12.871], [5.565, 5.886, 10.842], [1.778, 4.121, 16.211], [0.16, 3.53, 10.166], [8.162, 2.928, 13.442], [5.33, 1.62, 15.49], [8.723, 9.045, 12.246], [2.857, 9.627, 15.969], [7.046, 6.03, 14.376], [0.479, 1.202, 12.758], [0.924, 0.783, 14.847], [6.834, 1.386, 17.787], [0.571, 4.944, 13.505], [3.207, 0.817, 14.702], [1.185, 4.829, 17.99], [3.098, 2.815, 15.531], [0.115, 2.755, 16.411]]}, "structure_after_r2SCAN": {"cell_angstrom": [10.5, 10.5, 29.0], "elements": "O Si Si O O Si Si O O Si O O O O O O Si Si O O O O O Si O O O O O Si O O Si Si Si O O O O O Si O Si O O Si O Si O O O O O O Si Si Si O Si O Si O O O O O Si Si Si O O O O O O O Hf O O Hf Hf O Hf O Hf O O Hf O O O Hf O O Hf O Hf O O Hf O O O O Hf O O O Hf Hf O O O Hf O Hf O Hf O O O Hf O Hf O Hf O O O Hf O O Hf O O Hf O Hf O O O Hf O O Hg O O Sc Hg Sc O O O Hg Sc O O Hg Sc O O O", "tags": "011101101001001000001100111100000101100011010011010001100011010011011000122121121211212112122221111211222212211222212111211221121211122122112122111111111111111111", "positions_angstrom": [[3.617, 1.126, 7.468], [3.554, 2.074, 11.42], [7.985, 10.448, 11.901], [7.961, 0.519, 10.358], [2.63, 7.328, 5.641], [5.158, 7.374, 10.068], [6.031, 0.828, 16.011], [6.095, 4.151, 5.878], [6.804, 4.178, 12.495], [1.507, 3.139, 6.264], [9.418, 0.23, 6.095], [2.317, 8.26, 10.241], [2.141, 4.634, 6.025], [0.182, 6.115, 6.087], [6.223, 3.191, 10.257], [10.441, 2.784, 5.932], [6.279, 2.517, 6.069], [1.749, 6.162, 6.417], [7.219, 9.412, 6.947], [8.988, 1.961, 8.018], [1.026, 10.149, 11.644], [8.784, 1.05, 12.785], [2.459, 2.173, 5.367], [8.832, 9.543, 7.048], [4.244, 3.559, 11.685], [4.566, 0.823, 11.162], [10.419, 8.143, 10.077], [4.032, 10.027, 13.316], [9.32, 8.074, 6.652], [2.61, 7.685, 8.737], [4.846, 8.746, 6.408], [6.202, 2.205, 7.668], [6.778, 5.261, 6.869], [9.345, 7.615, 12.538], [9.443, 6.507, 7.023], [10.302, 1.57, 10.198], [4.568, 0.597, 16.729], [1.699, 2.822, 7.859], [9.465, 6.393, 8.655], [7.808, 2.2, 5.617], [0.331, 1.405, 15.962], [4.909, 8.499, 11.236], [3.26, 8.761, 6.185], [7.003, 9.977, 19.28], [5.09, 1.649, 5.352], [9.194, 1.832, 6.393], [2.683, 1.994, 10.024], [1.021, 8.664, 11.144], [9.324, 9.931, 8.546], [8.919, 6.532, 11.363], [3.969, 6.852, 9.051], [2.619, 8.9, 7.662], [6.53, 4.688, 8.369], [1.409, 0.892, 17.138], [5.691, 4.321, 11.354], [3.077, 2.262, 8.495], [6.088, 8.315, 7.314], [6.265, 6.781, 6.824], [9.996, 6.582, 10.131], [2.472, 1.855, 12.6], [3.602, 1.123, 5.837], [1.867, 5.816, 14.558], [8.343, 5.433, 6.524], [1.749, 6.509, 8.025], [0.52, 7.748, 12.481], [8.915, 7.027, 13.965], [5.746, 3.326, 8.746], [9.137, 0.879, 9.282], [4.952, 9.968, 12.021], [5.972, 8.356, 8.947], [3.092, 10.142, 5.334], [4.138, 3.494, 8.595], [9.342, 0.983, 16.516], [0.561, 8.224, 21.084], [0.61, 9.976, 23.039], [5.306, 5.4, 14.439], [1.976, 9.974, 21.564], [1.67, 8.162, 17.484], [6.929, 2.979, 19.497], [7.224, 2.967, 21.582], [0.327, 8.33, 18.962], [5.813, 1.222, 21.094], [8.329, 3.047, 17.026], [4.419, 2.836, 18.858], [9.816, 4.718, 22.674], [1.772, 6.567, 19.527], [8.668, 9.972, 23.104], [0.194, 4.595, 18.975], [4.144, 8.11, 17.454], [8.336, 4.717, 21.296], [9.654, 2.753, 18.648], [7.224, 6.468, 21.582], [3.411, 9.972, 23.098], [8.67, 6.471, 23.104], [1.975, 2.973, 21.561], [6.92, 8.092, 17.509], [5.544, 8.171, 18.953], [3.77, 4.924, 16.812], [0.648, 5.486, 10.454], [7.228, 9.969, 21.578], [1.77, 9.997, 19.365], [4.447, 10.013, 19.097], [5.854, 2.967, 23.055], [5.809, 4.717, 21.096], [1.974, 6.474, 21.564], [3.09, 8.224, 21.28], [9.755, 6.543, 19.313], [8.339, 8.219, 21.291], [9.814, 8.22, 22.674], [5.532, 4.436, 19.004], [6.985, 6.387, 19.439], [5.81, 8.213, 21.095], [8.669, 2.967, 23.108], [9.816, 1.221, 22.673], [5.855, 6.466, 23.055], [3.005, 9.821, 17.559], [0.559, 4.723, 21.082], [5.567, 1.247, 19.023], [8.201, 3.484, 15.126], [9.416, 8.23, 17.384], [0.612, 2.973, 23.04], [5.056, 3.883, 15.593], [6.421, 4.184, 17.136], [4.558, 4.721, 22.676], [5.854, 9.97, 23.045], [2.929, 6.482, 17.909], [4.506, 6.271, 19.14], [3.093, 1.222, 21.278], [9.055, 4.87, 17.483], [4.558, 8.22, 22.676], [9.714, 10.159, 18.944], [6.986, 10.079, 15.774], [0.485, 1.273, 19.013], [3.089, 4.726, 21.28], [0.61, 6.471, 23.04], [8.147, 9.846, 17.502], [0.564, 1.227, 21.082], [4.559, 1.22, 22.675], [6.497, 10.233, 12.421], [1.536, 3.021, 19.453], [8.341, 1.22, 21.288], [8.313, 6.614, 17.97], [3.412, 2.973, 23.091], [3.412, 6.474, 23.095], [2.224, 7.815, 14.809], [10.04, 3.308, 12.58], [5.58, 5.916, 10.806], [1.981, 4.198, 15.903], [0.184, 3.572, 10.061], [8.129, 2.944, 13.312], [5.87, 2.011, 14.922], [8.736, 9.039, 12.117], [2.663, 9.646, 15.497], [7.065, 6.259, 14.186], [0.416, 1.301, 12.481], [0.858, 0.941, 14.494], [6.875, 1.459, 17.371], [0.603, 4.821, 13.332], [3.058, 0.871, 14.437], [1.3, 5.204, 17.471], [3.301, 2.868, 15.159], [0.323, 3.024, 16.021]]}, "run_times": ["melt and quench of 2 cells with the learned potential PET-MAD, 64 runs (162 atoms): 2,800 to 8,957 s each on 4 vCPUs (AMD EPYC, Intel Xeon).", "r²SCAN relaxation, 122 runs (162 atoms): 133 to 1,452 s each on 16 vCPUs (AMD EPYC, Intel Xeon).", "HSE06 single point, 2 runs (162 atoms): 422 to 810 s each on 16 vCPUs (AMD EPYC, Intel Xeon)."]}